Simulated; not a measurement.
{"material": "BaSn₀.₇₅Ti₀.₂₅O₃/Ba₀.₅Pb₀.₅SnO₃ on KTa₀.₇₅Nb₀.₂₅O₃(001)", "family": "junctions of perovskite oxides", "design": {"substrate": "KTa0.75Nb0.25O3", "face": "001", "first": "BaSn0.75Ti0.25O3", "second": "Ba0.5Pb0.5SnO3"}, "junction": "BaSn₀.₇₅Ti₀.₂₅O₃/Ba₀.₅Pb₀.₅SnO₃ on KTa₀.₇₅Nb₀.₂₅O₃(001)", "structure": "perovskite", "substrate": "KTa₀.₇₅Nb₀.₂₅O₃", "face": "(001)", "method": {"program": "dft", "version": "0.2.0 for most permittivities and relaxations of superlattices", "settings": "PAW at 520 eV. Each layer is relaxed in r²SCAN as a strained bulk crystal. Its band edges are those of a dielectric-dependent hybrid, which is PBE0 with its share of exact exchange set once to the inverse of the layer's electronic permittivity in r²SCAN. r²SCAN adds the shifts from a finer k-mesh and from spin–orbit coupling. The potentials at the atoms of an r²SCAN superlattice line up the two layers, whose middles are held while the interfaces relax, and the barriers are the mean of its two interfaces'."}, "check_against_measurements": {"summary": "The barrier for holes was compared with five measured junctions (Schafranek et al., 2011; Treske et al., 2015; Baniecki et al., 2017; Kim et al., 2019; Hoffmann et al., 2026), which are too few for a verdict. Two of the five are photoemission values that their authors think 0.3 and 0.4 eV too small, and two more junctions were left out since laboratories disagree. Its mean error was 0.58 eV in a value, more than the measured values' mean size of 0.34 eV, and 0.43 eV in a change between two junctions, which beats predicting no change (0.73 eV) only through one of the five. Two barriers calculated as 1.1 eV were measured as 0.16 and 0.30 eV, and one calculated as −0.54 eV as 0.15 eV. HSE06, which hadn't been chosen beforehand, did better on the same five, with 0.37 eV in a value and 0.16 eV in a change. The barrier for electrons did worse than predicting no change, with a mean error of 1.2 eV on six junctions, whose values were derived from valence offsets and gaps, or from tunnelling fits that their authors call underestimates (Kim et al., 2017 and 2019; Cho et al., 2021). Alloys and the gaps are unchecked.", "properties": {"barrier for holes": {"bar": "missed, with too few cases, an error in a change of 0.43 eV, against a bar of 0.35 and 0.73 for predicting no change, and an error in a value of 0.58 eV, against a bar of 0.17", "least_change_taken_as_resolved": "0.75 eV"}}, "failed": {"barrier for electrons": "an error in a change of 0.83 eV, against a bar of 0.13 and 0.27 for predicting no change"}}, "warnings": "An alloy is one small ordered cell, the interfaces are undoped, and the atoms don't vibrate. Whether a layer could be grown, or would relax its strain, separate or take another structure, is untested. Each bulk layer keeps a centre of inversion, so a ferroelectric is calculated unpolarised. The superlattice's free planes can polarise. In five junctions with a titanate, barring their moves in the plane changed the r²SCAN line-up by up to 0.05 eV. Relaxed in the DFT code's r²SCAN, eleven alloys' lattice constants lay from 0.1% below to 0.8% above the interpolated ones, so an alloy's strains can be out by that much. Two B cations in equal amounts are in rock-salt order, whose gap may be far from a random alloy's. The layers share an AO plane at one interface and a BO₂ plane at the other, and the barriers are the mean of the two. Those planes leave no charge even where the cations' valences differ, so any electron gas is left out.", "definitions": "The barrier for electrons is the second layer's conduction edge less the first's, and that for holes is the first's valence edge less the second's. Of the four methods, the last is the result, and the only one that the check against measurements speaks of. The substrate only sets the lattice in the plane. Strain is positive under tension, against a lattice that in an alloy is interpolated linearly between calculated ones.", "barriers_from_the_first_layer_into_the_second_eV": {"r²SCAN": {"electrons": -0.846, "holes": -0.282}, "HSE06": {"electrons": -0.888, "holes": -0.546}, "dielectric-dependent hybrid": {"electrons": -0.942, "holes": -0.613}, "that hybrid with spin–orbit coupling": {"electrons": -0.957, "holes": -0.618}}, "calculated_alignment": "straddling (type I)", "layers": [{"material": "BaSn₀.₇₅Ti₀.₂₅O₃", "is_an_ordered_model_of_an_alloy": true, "strains_along_the_cell_vectors_in_the_plane_percent": [-2.57, -2.57], "principal_strains_in_the_plane_percent": [-2.57, -2.57], "strain_along_the_growth_percent": 1.97, "mean_bonds_A": {"Sn–O": 2.046, "Ti–O": 1.975}, "mean_B_O_B_angles_degrees": {"in the plane": 175.2, "across the plane": 180.0}, "electronic_permittivity_r2scan": 4.52, "share_of_exact_exchange": 0.221, "orbitals_of_the_edges_r2scan": {"valence": {"O 2p": 1.0}, "conduction": {"O 2s": 0.218, "O 2p": 0.158, "Sn 5s": 0.529, "Ti 4s": 0.021, "Ti 3d": 0.018, "Ba 5s": 0.009, "Ba 6s": 0.044}}, "gap_eV": {"r²SCAN": 3.302, "HSE06": 4.27, "dielectric-dependent hybrid": 4.727, "that hybrid with spin–orbit coupling": 4.732}, "structure_before_relaxing_A": {"symbols": ["O", "O", "O", "O", "O", "O", "O", "O", "O", "O", "O", "O", "Sn", "Sn", "Sn", "Ti", "Ba", "Ba", "Ba", "Ba"], "cell": [[5.645, 0.0, 0.0], [0.0, 5.645, 0.0], [0.0, 0.0, 8.323092]], "positions": [[1.270125, 1.552375, -0.208076], [4.092625, 1.270125, 0.208076], [1.552375, 4.374875, -0.208076], [4.374875, 4.092625, 0.208076], [0.282252, 0.0, 2.080773], [2.540248, 2.8225, 2.080773], [1.270125, 1.552375, 4.369622], [4.092625, 1.270125, 3.95347], [1.552375, 4.374875, 4.369622], [4.374875, 4.092625, 3.95347], [-0.282252, 0.0, 6.242319], [3.104752, 2.8225, 6.242319], [0.0, 0.0, 0.0], [2.8225, 2.8225, 0.0], [0.0, 0.0, 4.161546], [2.8225, 2.8225, 4.161546], [2.8225, 0.0, 2.080773], [0.0, 2.8225, 2.080773], [2.8225, 0.0, 6.242319], [0.0, 2.8225, 6.242319]]}, "structure_after_relaxing_A": {"symbols": ["O", "O", "O", "O", "O", "O", "O", "O", "O", "O", "O", "O", "Sn", "Sn", "Sn", "Ti", "Ba", "Ba", "Ba", "Ba"], "cell": [[5.645, 0.0, 0.0], [0.0, 5.645, 0.0], [2e-05, -6.7e-05, 8.355524]], "positions": [[1.310959, 1.512308, 8.355193], [4.132617, 1.310926, 0.000202], [1.512404, 4.334007, 8.355322], [4.334061, 4.132625, 0.00033], [0.000305, 4.5e-05, 2.09975], [2.822266, 2.822382, 2.146674], [1.46261, 1.42864, 4.177996], [4.216343, 1.46258, 4.177612], [1.428678, 4.182352, 4.177912], [4.18241, 4.216292, 4.177527], [5.644715, -0.000112, 6.255774], [2.822754, 2.822551, 6.20885], [0.0, -0.0, 0.0], [2.8225, 2.8225, 0.0], [1e-05, -3.4e-05, 4.177762], [2.82251, 2.822466, 4.177762], [2.822543, -7.3e-05, 2.122779], [1.3e-05, 2.822459, 2.122754], [2.822477, 6e-06, 6.232745], [7e-06, 2.822474, 6.23277]]}}, {"material": "Ba₀.₅Pb₀.₅SnO₃", "is_an_ordered_model_of_an_alloy": true, "strains_along_the_cell_vectors_in_the_plane_percent": [-2.69, -2.69], "principal_strains_in_the_plane_percent": [-2.69, -2.69], "strain_along_the_growth_percent": 2.93, "mean_bonds_A": {"Sn–O": 2.053}, "mean_B_O_B_angles_degrees": {"in the plane": 161.6, "across the plane": 174.2}, "electronic_permittivity_r2scan": 4.89, "share_of_exact_exchange": 0.205, "orbitals_of_the_edges_r2scan": {"valence": {"O 2s": 0.008, "O 2p": 0.705, "Sn 5p": 0.017, "Pb 6s": 0.263, "Pb 6p": 0.006}, "conduction": {"O 2s": 0.177, "O 2p": 0.177, "Sn 5s": 0.601, "Ba 6s": 0.014, "Pb 6s": 0.026}}, "gap_eV": {"r²SCAN": 2.174, "HSE06": 2.837, "dielectric-dependent hybrid": 3.172, "that hybrid with spin–orbit coupling": 3.158}, "structure_before_relaxing_A": {"symbols": ["O", "O", "O", "O", "O", "O", "O", "O", "O", "O", "O", "O", "Sn", "Sn", "Sn", "Sn", "Ba", "Pb", "Ba", "Pb"], "cell": [[5.645, 0.0, 0.0], [0.0, 5.645, 0.0], [0.0, 0.0, 8.338272]], "positions": [[1.270125, 1.552375, -0.208478], [4.092625, 1.270125, 0.208478], [1.552375, 4.374875, -0.208478], [4.374875, 4.092625, 0.208478], [0.282221, 0.0, 2.084568], [2.540279, 2.8225, 2.084568], [1.552375, 1.270125, 4.377615], [4.374875, 1.552375, 3.960658], [1.270125, 4.092625, 4.377615], [4.092625, 4.374875, 3.960658], [-0.282221, 0.0, 6.253704], [3.104721, 2.8225, 6.253704], [0.0, 0.0, 0.0], [2.8225, 2.8225, 0.0], [0.0, 0.0, 4.169136], [2.8225, 2.8225, 4.169136], [2.8225, 0.0, 2.084568], [0.0, 2.8225, 2.084568], [2.8225, 0.0, 6.253704], [0.0, 2.8225, 6.253704]]}, "structure_after_relaxing_A": {"symbols": ["O", "O", "O", "O", "O", "O", "O", "O", "O", "O", "O", "O", "Sn", "Sn", "Sn", "Sn", "Ba", "Pb", "Ba", "Pb"], "cell": [[5.645, 0.0, 0.0], [0.0, 5.645, 0.0], [0.0, -0.028498, 8.443724]], "positions": [[1.176262, 1.618869, 8.399087], [4.013558, 1.192679, 0.031365], [1.631442, 4.423823, 8.412358], [4.468738, 3.997634, 0.044637], [0.052764, -0.007124, 2.110931], [2.662776, 2.815376, 2.110931], [1.631442, 1.17843, 4.253227], [4.468738, 1.633118, 4.177225], [1.176262, 3.983385, 4.266498], [4.013558, 4.438072, 4.190497], [5.592236, -0.021373, 6.332793], [2.982224, 2.801127, 6.332793], [0.0, -0.0, -0.0], [2.8225, 2.8225, -0.0], [0.0, -0.014249, 4.221862], [2.8225, 2.808251, 4.221862], [2.837414, -0.007124, 2.110931], [0.100461, 2.815376, 2.110931], [2.807586, -0.021373, 6.332793], [-0.100461, 2.801127, 6.332793]]}}], "superlattice": {"thicknesses_A": {"Ba₀.₅Pb₀.₅SnO₃": 23.2, "BaSn₀.₇₅Ti₀.₂₅O₃": 27.2}, "atoms_held": [1, 3, 6, 8, 11, 14, 17, 20, 23, 26, 29, 31, 34, 36, 39, 42, 45, 48, 51, 53, 56, 59, 63, 66, 70, 73, 76, 79, 82, 85, 89, 92, 95, 98, 102, 105, 108, 111, 115, 118], "structure_before_relaxing_A": {"symbols": ["O", "O", "O", "O", "O", "O", "O", "O", "O", "O", "O", "O", "O", "O", "O", "O", "O", "O", "O", "O", "O", "O", "O", "O", "O", "O", "O", "O", "O", "O", "O", "O", "O", "Sn", "Sn", "Sn", "Sn", "Sn", "Sn", "Sn", "Sn", "Sn", "Sn", "Sn", "Ba", "Ba", "Ba", "Pb", "Pb", "Pb", "Ba", "Ba", "Pb", "Pb", "Pb", "O", "O", "O", "O", "O", "O", "O", "O", "O", "O", "O", "O", "O", "O", "O", "O", "O", "O", "O", "O", "O", "O", "O", "O", "O", "O", "O", "O", "O", "O", "O", "O", "O", "O", "O", "O", "O", "O", "O", "Sn", "Sn", "Sn", "Sn", "Sn", "Sn", "Sn", "Sn", "Sn", "Sn", "Ti", "Ti", "Ti", "Ba", "Ba", "Ba", "Ba", "Ba", "Ba", "Ba", "Ba", "Ba", "Ba", "Ba", "Ba", "Ba"], "cell": [[5.645, 0.0, 0.0], [0.0, 5.645, 0.0], [6.5e-05, -0.078587, 50.375694]], "positions": [[1.176327, 1.568779, 50.331057], [1.176262, 1.618869, 8.399087], [1.176262, 1.590371, 16.842811], [4.013558, 1.164181, 8.475089], [4.013558, 1.135683, 16.918813], [1.631507, 4.373733, 50.344328], [1.631442, 4.423823, 8.412358], [1.631442, 4.395325, 16.856082], [4.468738, 3.969136, 8.488361], [4.468738, 3.940638, 16.932085], [0.052764, 5.637876, 2.110931], [0.052764, 5.609378, 10.554655], [0.052764, 5.58088, 18.998379], [2.662776, 2.815376, 2.110931], [2.662776, 2.786878, 10.554655], [2.662776, 2.75838, 18.998379], [1.631442, 1.17843, 4.253227], [1.631442, 1.149932, 12.696951], [1.631442, 1.121434, 21.140675], [4.468738, 1.633118, 4.177225], [4.468738, 1.60462, 12.620949], [4.468738, 1.576122, 21.064673], [1.176262, 3.983385, 4.266498], [1.176262, 3.954887, 12.710222], [1.176262, 3.926389, 21.153946], [4.013558, 4.438072, 4.190497], [4.013558, 4.409574, 12.634221], [4.013558, 4.381076, 21.077945], [5.592236, 5.623627, 6.332793], [5.592236, 5.595129, 14.776517], [2.982224, 2.801127, 6.332793], [2.982224, 2.772629, 14.776517], [2.982224, 2.744131, 23.220241], [-0.0, -0.0, 0.0], [5.645, 5.616502, 8.443724], [5.645, 5.588004, 16.887448], [2.8225, 2.794002, 8.443724], [2.8225, 2.765504, 16.887448], [5.645, 5.630751, 4.221862], [5.645, 5.602253, 12.665586], [5.645, 5.573755, 21.10931], [2.8225, 2.808251, 4.221862], [2.8225, 2.779753, 12.665586], [2.8225, 2.751255, 21.10931], [2.837414, 5.637876, 2.110931], [2.837414, 5.609378, 10.554655], [2.837414, 5.58088, 18.998379], [0.100461, 2.815376, 2.110931], [0.100461, 2.786878, 10.554655], [0.100461, 2.75838, 18.998379], [2.807586, 5.623627, 6.332793], [2.807586, 5.595129, 14.776517], [5.544539, 2.801127, 6.332793], [5.544539, 2.772629, 14.776517], [5.544539, 2.744131, 23.220241], [1.310944, 1.433989, 25.308791], [1.310964, 1.433922, 33.664315], [1.310984, 1.433855, 42.019839], [4.132622, 1.23254, 25.309324], [4.132642, 1.232473, 33.664848], [4.132662, 1.232406, 42.020372], [4.132617, 1.310926, 0.000202], [1.512389, 4.255688, 25.30892], [1.512409, 4.255621, 33.664444], [1.512429, 4.255554, 42.019968], [4.334066, 4.054239, 25.309452], [4.334086, 4.054172, 33.664976], [4.334106, 4.054105, 42.0205], [4.334061, 4.132625, 0.00033], [0.00031, 5.566659, 27.408872], [0.00033, 5.566592, 35.764396], [0.00035, 5.566525, 44.11992], [2.822271, 2.743996, 27.455796], [2.822291, 2.743929, 35.81132], [2.822311, 2.743862, 44.166844], [1.462615, 1.350254, 29.487118], [1.462635, 1.350187, 37.842642], [1.462655, 1.35012, 46.198166], [4.216348, 1.384194, 29.486734], [4.216368, 1.384127, 37.842258], [4.216388, 1.38406, 46.197782], [1.428683, 4.103966, 29.487034], [1.428703, 4.103899, 37.842558], [1.428723, 4.103832, 46.198082], [4.182415, 4.137906, 29.486649], [4.182435, 4.137839, 37.842173], [4.182455, 4.137772, 46.197697], [5.6447, 5.566569, 23.209372], [5.64472, 5.566502, 31.564896], [5.64474, 5.566435, 39.92042], [5.64476, 5.566368, 48.275944], [2.822759, 2.744165, 31.517972], [2.822779, 2.744098, 39.873496], [2.822799, 2.744031, 48.22902], [5.645005, 5.566614, 25.309122], [5.645025, 5.566547, 33.664646], [5.645045, 5.56648, 42.02017], [2.822505, 2.744114, 25.309122], [2.822525, 2.744047, 33.664646], [2.822545, 2.74398, 42.02017], [2.8225, 2.8225, 0.0], [5.645015, 5.56658, 29.486884], [5.645035, 5.566513, 37.842408], [5.645055, 5.566446, 46.197932], [2.822515, 2.74408, 29.486884], [2.822535, 2.744013, 37.842408], [2.822555, 2.743946, 46.197932], [2.822548, 5.566541, 27.431901], [2.822568, 5.566474, 35.787425], [2.822588, 5.566407, 44.142949], [5.645018, 2.744073, 27.431876], [5.645038, 2.744006, 35.7874], [5.8e-05, 2.743939, 44.142924], [2.822462, 5.566687, 23.186343], [2.822482, 5.56662, 31.541867], [2.822502, 5.566553, 39.897391], [2.822522, 5.566486, 48.252915], [5.645012, 2.744088, 31.541892], [5.645032, 2.744021, 39.897416], [5.645052, 2.743954, 48.25294]]}, "structure_after_relaxing_A": {"symbols": ["O", "O", "O", "O", "O", "O", "O", "O", "O", "O", "O", "O", "O", "O", "O", "O", "O", "O", "O", "O", "O", "O", "O", "O", "O", "O", "O", "O", "O", "O", "O", "O", "O", "Sn", "Sn", "Sn", "Sn", "Sn", "Sn", "Sn", "Sn", "Sn", "Sn", "Sn", "Ba", "Ba", "Ba", "Pb", "Pb", "Pb", "Ba", "Ba", "Pb", "Pb", "Pb", "O", "O", "O", "O", "O", "O", "O", "O", "O", "O", "O", "O", "O", "O", "O", "O", "O", "O", "O", "O", "O", "O", "O", "O", "O", "O", "O", "O", "O", "O", "O", "O", "O", "O", "O", "O", "O", "O", "O", "Sn", "Sn", "Sn", "Sn", "Sn", "Sn", "Sn", "Sn", "Sn", "Sn", "Ti", "Ti", "Ti", "Ba", "Ba", "Ba", "Ba", "Ba", "Ba", "Ba", "Ba", "Ba", "Ba", "Ba", "Ba", "Ba"], "cell": [[5.645, 0.0, 0.0], [0.0, 5.645, 0.0], [6.5e-05, -0.078587, 50.375694]], "positions": [[1.215018, 1.515848, 50.370628], [1.176262, 1.618869, 8.399087], [1.186049, 1.58044, 16.855441], [4.013558, 1.164181, 8.475089], [4.015688, 1.134114, 16.925614], [1.582188, 4.330334, 50.341022], [1.631442, 4.423823, 8.412358], [1.628897, 4.39106, 16.845513], [4.468738, 3.969136, 8.488361], [4.473198, 3.937018, 16.90778], [0.03224, 5.762263, 2.118334], [0.052764, 5.609378, 10.554655], [0.046973, 5.447666, 18.993339], [2.677206, 2.782685, 2.111604], [2.662776, 2.786878, 10.554655], [2.675871, 2.796357, 18.995715], [1.629326, 1.177069, 4.257861], [1.631442, 1.149932, 12.696951], [1.637043, 1.113894, 21.110273], [4.473356, 1.638862, 4.21049], [4.468738, 1.60462, 12.620949], [4.473363, 1.585476, 21.034039], [1.171021, 3.982053, 4.230684], [1.176262, 3.954887, 12.710222], [1.16675, 3.924663, 21.175822], [4.004133, 4.447594, 4.177776], [4.013558, 4.409574, 12.634221], [4.006031, 4.39006, 21.098643], [5.596557, 5.510769, 6.33349], [5.592236, 5.595129, 14.776517], [2.96916, 2.827127, 6.331758], [2.982224, 2.772629, 14.776517], [2.964584, 2.708979, 23.207945], [-0.007798, -0.009404, 0.017243], [5.645, 5.616502, 8.443724], [5.645911, 5.591938, 16.88108], [2.8225, 2.794002, 8.443724], [2.822896, 2.766049, 16.886847], [5.640823, 5.629962, 4.223933], [5.645, 5.602253, 12.665586], [5.643097, 5.576931, 21.099517], [2.822999, 2.809138, 4.217478], [2.8225, 2.779753, 12.665586], [2.817409, 2.753593, 21.106168], [2.829638, 5.6252, 2.084356], [2.837414, 5.609378, 10.554655], [2.83629, 5.594363, 18.995307], [0.101088, 2.717302, 2.126941], [0.100461, 2.786878, 10.554655], [0.090183, 2.857149, 18.99064], [2.809339, 5.636734, 6.331129], [2.807586, 5.595129, 14.776517], [5.553183, 2.886751, 6.334532], [5.544539, 2.772629, 14.776517], [5.534241, 2.652985, 23.193183], [1.23024, 1.511529, 25.288387], [1.310964, 1.433922, 33.664315], [1.306837, 1.435273, 42.017465], [4.058418, 1.163523, 25.377827], [4.132642, 1.232473, 33.664848], [4.128445, 1.230771, 42.018979], [4.045318, 1.227254, -0.028358], [1.585381, 4.335618, 25.318948], [1.512409, 4.255621, 33.664444], [1.511515, 4.256745, 42.017495], [4.407473, 3.978705, 25.2938], [4.334086, 4.054172, 33.664976], [4.332578, 4.052403, 42.020087], [4.401968, 4.052188, 0.063467], [0.007184, 5.55662, 27.41334], [0.00033, 5.566592, 35.764396], [-0.002466, 5.566981, 44.11802], [2.809392, 2.752706, 27.464561], [2.822291, 2.743929, 35.81132], [2.81517, 2.741765, 44.16395], [1.463473, 1.346286, 29.4965], [1.462635, 1.350187, 37.842642], [1.460709, 1.344152, 46.198289], [4.216519, 1.387126, 29.492323], [4.216368, 1.384127, 37.842258], [4.214826, 1.389331, 46.188071], [1.421849, 4.098242, 29.505384], [1.428703, 4.103899, 37.842558], [1.415444, 4.095785, 46.190139], [4.175236, 4.1403, 29.495821], [4.182435, 4.137839, 37.842173], [4.167964, 4.142708, 46.185435], [5.593779, 5.70707, 23.201005], [5.64185, 5.567539, 31.568069], [5.64474, 5.566435, 39.92042], [5.626202, 5.55465, 48.277515], [2.822195, 2.742807, 31.522083], [2.822779, 2.744098, 39.873496], [2.82437, 2.748067, 48.226696], [5.638368, 5.56425, 25.300772], [5.645025, 5.566547, 33.664646], [5.642529, 5.566214, 42.019838], [2.813584, 2.744153, 25.329594], [2.822525, 2.744047, 33.664646], [2.81976, 2.743625, 42.01698], [2.819256, 2.817902, -0.011549], [5.642303, 5.565394, 29.490437], [5.645035, 5.566513, 37.842408], [5.637409, 5.56507, 46.197994], [2.817023, 2.745851, 29.499876], [2.822535, 2.744013, 37.842408], [2.816753, 2.744371, 46.187246], [2.818187, 5.5671, 27.463053], [2.822568, 5.566474, 35.787425], [2.817383, 5.566001, 44.138512], [5.637106, 2.740784, 27.438428], [5.645038, 2.744006, 35.7874], [-0.004749, 2.742887, 44.140645], [2.800718, 5.556238, 23.235958], [2.821086, 5.566837, 31.547309], [2.822502, 5.566553, 39.897391], [2.811624, 5.56756, 48.227136], [5.642825, 2.743284, 31.545304], [5.645032, 2.744021, 39.897416], [5.636148, 2.743934, 48.251688]]}}, "run_times": ["r²SCAN relaxation of a strained layer in the DFT code, 4 runs (20 atoms): 36 to 65 s each on 16 vCPUs (AMD EPYC, Intel Xeon).", "r²SCAN bands and permittivity of a strained layer in the DFT code, 2 runs (20 atoms): 141 to 252 s each on 16 vCPUs (Intel Xeon).", "r²SCAN, HSE06, dielectric-dependent hybrid and spin–orbit levels of a strained layer in the DFT code, 2 runs (20 atoms): 126 to 190 s each on 16 vCPUs (AMD EPYC, Intel Xeon).", "r²SCAN relaxation of the superlattice (120 atoms): 247 s on 16 vCPUs (Intel Xeon)."]}